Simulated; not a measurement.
{"material": "amorphous B₇₃N₂₇ at 2.450 g/cm³", "nominal_atomic_percent": {"B": 73.0, "N": 27.0}, "how_its_cells_were_made": "Learned potentials (NEPs) cooled 6 melts of about 100 atoms (starting temperature 3600 to 3700 K) at 7.8 to 8.2 K/ps, at the stated density. Of several coolings of each, the amorphous one of lowest energy was annealed by the learned potential PET-MAD. The amorphous ones were 5 from NEP89. VASP, in r²SCAN+rVV10 without spin, then relaxed each glass's atoms at 0 K. Springs hindered gas molecules from forming while it was hot. The density is an input. So fast a quench leaves far more dangling bonds than a real film has, and the composition may really crystallise or unmix.", "remarks": ["Some of these results are doubtful; see the notes after them."], "cell": "Number 3 of 5. One cell's values scatter about the glass's.", "atoms_in_the_cell": {"B": 73, "N": 27}, "structure": {"method": "A learned potential's quench, last relaxed in r²SCAN+rVV10 by our DFT code.", "cubic_cell_side_angstrom": 9.249, "positions_angstrom": {"B": [[0.68, 3.82, 8.06], [4.06, 8.77, 1.37], [1.58, 0.19, 9.18], [6.05, 6.51, 0.26], [4.35, 3.88, 8.16], [6.22, 1.25, 6.87], [7.15, 7.32, 3.17], [4.97, 5.33, 0.98], [5.17, 0.24, 0.2], [1.39, 0.92, 7.45], [4.51, 1.17, 6.87], [4.4, 7.03, 0.73], [8.94, 0.79, 7.25], [5.26, 5.75, 6.71], [0.52, 8.14, 9.03], [5.15, 8.77, 3.45], [6.3, 6.47, 7.74], [1.95, 7.24, 5.54], [5.65, 8.04, 1.22], [1.54, 3.29, 3.04], [8.23, 2.81, 3.16], [8.37, 8.25, 0.65], [9.24, 5.47, 8.06], [5.17, 1.13, 5.33], [7.78, 5.89, 6.97], [0.56, 9.22, 5.99], [4.08, 4.03, 2.94], [0.03, 6.6, 0.58], [6.92, 8.35, 5.4], [6.94, 2.52, 0.95], [5.4, 2.5, 7.81], [2.34, 1.54, 8.9], [5.72, 1.82, 0.1], [9.14, 7.13, 4.54], [1.22, 1.59, 1.1], [5.79, 2.35, 3.13], [3.47, 7.71, 8.58], [3.5, 1.62, 5.63], [3.59, 5.51, 5.08], [2.34, 0.44, 5.81], [3.05, 3.13, 5.08], [7.44, 0.11, 6.86], [1.17, 4.9, 4.85], [2.09, 5.56, 1.74], [9.14, 7.08, 7.15], [0.37, 9.21, 1.29], [8.24, 8.62, 8.21], [4.43, 9.02, 7.9], [7.2, 2.41, 5.32], [3.05, 5.88, 0.31], [7.73, 5.24, 5.28], [5.25, 3.95, 6.81], [6.92, 2.9, 6.97], [0.1, 3.01, 0.98], [0.48, 2.36, 5.24], [8.25, 2.96, 8.03], [3.42, 0.19, 9.19], [1.1, 6.7, 8.39], [3.48, 1.47, 2.75], [3.66, 2.79, 6.94], [2.74, 4.04, 0.88], [5.26, 7.68, 8.44], [7.44, 7.63, 7.11], [0.39, 2.41, 6.99], [1.28, 0.63, 3.43], [4.3, 7.89, 5.53], [0.72, 7.45, 3.05], [5.46, 3.89, 5.08], [8.96, 5.27, 2.85], [1.64, 3.09, 0.14], [2.04, 2.74, 7.71], [6.37, 5.19, 3.1], [7.57, 6.6, 1.01]], "N": [[0.96, 8.76, 2.6], [2.91, 8.27, 5.53], [6.57, 4.79, 4.48], [8.4, 2.46, 4.53], [1.94, 1.77, 2.62], [0.56, 7.66, 5.86], [3.97, 4.49, 0.18], [1.57, 3.44, 4.63], [6.07, 8.06, 2.64], [3.99, 0.07, 2.76], [0.07, 3.64, 2.47], [7.01, 2.53, 2.42], [7.55, 5.97, 2.49], [8.1, 2.88, 0.24], [7.71, 7.68, 4.42], [2.2, 5.85, 5.14], [5.15, 4.95, 2.38], [4.56, 6.43, 5.64], [9.07, 5.45, 4.47], [4.02, 4.18, 4.53], [1.03, 0.83, 4.85], [5.44, 8.83, 4.94], [2.6, 4.3, 2.4], [0.75, 6.19, 2.05], [5.89, 2.31, 4.61], [2.57, 6.6, 8.36], [4.41, 2.54, 2.64]]}}, "density": {"method": "It's an input.", "g_per_cm3": 2.45}, "pressure": {"method": "The static pressure at that density, in r²SCAN+rVV10 by our DFT code.", "known_error": "It was within 1.5 GPa of VASP's in 19 films. It depends on the quench, and isn't a prediction of a deposited film's stress.", "gpa": -4.2}, "thermal_conductivity": {"method": "Calculated by the harmonic theory of Allen and Feldman, in r²SCAN+rVV10 without spin, by our plane-wave PAW DFT code. That relaxed the cell's atoms again at its volume, to 0.003 eV/Å, and found its force constants by perturbation theory, at 500 eV and the k-point (¼, ¼, ¼). They were interpolated to 4×4×4 wavevectors. The long-ranged forces of the Born charges are left out in this cell, where the filled and empty levels at that k-point, which may be a defect's, lie within 0.5 eV, and the levels there are smeared by 0.05 eV. A mode's diffusivity sums its couplings to the others by the heat flux, and we gave that sum's delta function a Gaussian's standard deviation of 2.2 meV, which is four spacings of the lower half of the modes. The modes have Bose–Einstein statistics, and the structure is frozen at every temperature. Anharmonicity, the long free paths of sound waves, any electrons' heat and a film's interfaces are left out.", "known_error": "It failed its check, and can read far too low. For 17 films of silicon nitride, silicon and carbon at room temperature, it gave a median 0.7 of the measured value, and 0.4 to 1.0 for eight in ten. It told them apart no better than one constant does. Hydrogenated silicon came out at a third of the measured value, and a bulk diamond-like carbon at under a tenth. Three carbon films read 0.8 to 1.5 at room temperature, and 0.4 to 0.9 at 100 K.", "cautions": ["Some of these results are doubtful; see the notes after them."], "at_300_k_w_per_m_k": 1.7, "along_x_y_and_z_at_300_k_w_per_m_k": [1.86, 1.54, 1.7], "by_temperature_w_per_m_k": {"100 K": 0.45, "150 K": 0.818, "200 K": 1.17, "250 K": 1.46, "300 K": 1.7, "400 K": 2.04, "500 K": 2.24, "600 K": 2.38}, "notes_on_the_results": {"cautions": ["In this cell, halving or doubling the Gaussian changes the value at 300 K by 10%.", "In this cell, halving or doubling the Gaussian changes the value at 100 K by 32%."]}}, "notes_on_the_results": {"remarks": ["1 of the 6 melts ended with crystallites or stacked layers, and is left out."]}, "run_times": ["r²SCAN+rVV10 relaxation, perturbation theory and Allen–Feldman sums in our DFT code (100 atoms): 241 s on 16 vCPUs (AMD EPYC)."]}